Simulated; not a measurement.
{"formula": "CsNa3P4O12·4H2O", "space_group": "Imm2", "property": "Seebeck coefficient against doping and temperature", "of": {"carriers": "holes"}, "method": {"name": "Boltzmann equation at a constant relaxation time, on HSE06's bands with spin–orbit coupling", "program": "The DFT code and BoltzTraP2 26.3.1", "known_error": "In our only tests with gaps over 1 eV in r²SCAN, on three oxides and TiCoSb, whose gaps reach 2.2 eV, it fell short of all 14 measured coefficients, typically by a third. Our tests had bands that were fitted to HSE06's levels at fewer k-points."}, "notes": ["Each mass is that of one parabolic band with as many holes and the same conductivity or Seebeck coefficient.", "While one sign of carrier conducts, the coefficient depends on how the relaxation time changes with energy, and not on its length. The second set of values has scattering in proportion to the density of states, which in doped crystals missed measurements by more, nearly always falling short, and sometimes had the wrong sign.", "Doping only moves the Fermi level in the static crystal's bands, which is crude at 10²¹ per cm³. Phonon drag and polarons are left out, and whether the crystal can be so doped or so heated isn't calculated.", "The remaining notes are on the crystal's structure and ground state.", "The gap in r²SCAN is typically 20 to 30% too narrow, by our tests."], "caution": "Some of these results are doubtful; see the notes after them.", "structure": {"cell": {"a": 7.765, "b": 14.376, "c": 6.949}, "sites": [["Cs", "2a", 0, 0, -0.0099], ["Na", "2b", 0, 0.5, 0.3217], ["Na", "4d", 0, 0.2795, 0.2729], ["H", "8e", 0.0993, 0.2444, 0.9038], ["H", "8e", 0.0989, 0.3598, 0.6557], ["P", "8e", 0.1952, 0.1018, 0.5039], ["O", "4c", 0.2016, 0, 0.4043], ["O", "4d", 0, 0.1066, 0.5802], ["O", "4d", 0, 0.2147, 0.9626], ["O", "4d", 0, 0.3696, 0.5718], ["O", "8e", 0.1962, 0.3953, 0.1789], ["O", "8e", 0.2215, 0.169, 0.3429]], "relaxed_in": "r²SCAN", "starting_structure": "a measured one from the Crystallography Open Database"}, "values": {"net_doping_per_cm3": [1e+18, 1e+19, 1e+20, 1e+21], "seebeck_coefficient_microvolt_per_K": {"300 K": [764, 565, 366, 157], "600 K": [786, 587, 388, 184], "900 K": [812, 613, 415, 214]}, "seebeck_coefficient_with_scattering_by_density_of_states_microvolt_per_K": {"300 K": [794, 595, 396, 187], "600 K": [801, 603, 404, 197], "900 K": [814, 616, 417, 214]}, "seebeck_coefficient_by_axis_microvolt_per_K": {"a": {"300 K": [762, 564, 364, 155], "600 K": [783, 585, 386, 181], "900 K": [807, 609, 410, 209]}, "b": {"300 K": [782, 584, 385, 182], "600 K": [816, 618, 419, 218], "900 K": [858, 659, 461, 264]}, "c": {"300 K": [782, 583, 386, 195], "600 K": [822, 624, 425, 223], "900 K": [856, 658, 459, 261]}}, "conductivity_over_relaxation_time_1e18_per_ohm_m_s": {"300 K": [0.0017, 0.017, 0.16, 1.5], "600 K": [0.0012, 0.012, 0.12, 1.1], "900 K": [0.00086, 0.0085, 0.085, 0.78]}, "conductivity_over_relaxation_time_by_axis_1e18_per_ohm_m_s": {"a": {"300 K": [0.0047, 0.047, 0.46, 4.4], "600 K": [0.0033, 0.032, 0.32, 3.0], "900 K": [0.0023, 0.023, 0.23, 2.1]}, "b": {"300 K": [0.0002, 0.002, 0.02, 0.19], "600 K": [0.00017, 0.0017, 0.017, 0.16], "900 K": [0.00015, 0.0015, 0.015, 0.14]}, "c": {"300 K": [0.0001, 0.001, 0.0099, 0.094], "600 K": [9e-05, 0.0009, 0.009, 0.088], "900 K": [7.9e-05, 0.00079, 0.0079, 0.077]}}, "fermi_level_below_the_valence_band_top_eV": {"300 K": [-0.19, -0.13, -0.07, 0.0], "600 K": [-0.41, -0.29, -0.17, -0.04], "900 K": [-0.65, -0.47, -0.29, -0.1]}, "conductivity_mass_in_electron_masses": {"300 K": [17, 17, 17, 18], "600 K": [24, 24, 24, 26], "900 K": [33, 33, 33, 36]}, "seebeck_mass_in_electron_masses": {"300 K": [8.1, 8.1, 8.0, 6.5], "600 K": [4.8, 4.8, 4.8, 4.2], "900 K": [3.9, 3.9, 3.9, 3.6]}, "highest_power_factor_over_relaxation_time_1e10_W_per_m_K2_s": {"300 K": 4.0, "600 K": 3.6, "900 K": 3.6}, "doping_at_that_power_factor_per_cm3": {"300 K": 6e+20, "600 K": 9e+20, "900 K": 1e+21}, "seebeck_coefficient_at_that_power_factor_microvolt_per_K": {"300 K": 201, "600 K": 198, "900 K": 214}, "gap_of_these_bands_eV": 7.04}, "ground_state": {"method": "r²SCAN", "program": "dft", "energy_above_hull_meV_per_atom": 33, "magnetic_order": "none"}, "notes_on_the_results": {"notes": ["The holes are so heavy that they may hop rather than move in bands, which the calculation assumes.", "HSE06's levels were calculated at every k-point. A rough fit to them, from r²SCAN's bands, served only to choose the first of those k-points.", "The bands have a gap of 7.04 eV, against a gap of 5.89 eV in r²SCAN with spin–orbit coupling.", "Within 0.3 eV of their top, the valence bands have maxima at the zone-boundary point k = (0.5, 0.5, 0) (one valley), at the zone-boundary point k = (0.5, 0.5, 0) (one valley, 0.13 eV lower), at the zone-boundary point k = (0, 1, 0) (one valley, 0.16 eV lower), at a point near k = (0.12, 0, 0.25) (one valley, 0.22 eV lower) and further off at other points. Here k is in the reciprocal axes of the conventional cell. Valleys with a barrier of under 15 meV between them count as one. Where two bands cross, the interpolation can make the crossing look like a valley.", "The sums count the calculated bands' states within 1.2 eV of the band edges, with BoltzTraP2's limit on the Fermi function's argument (fd._FD_XMAX) set to 60. For the second set, our script finds the mean squared velocity at each energy in bins of 0.005 meV, on up to eight randomly shifted k-meshes.", "BoltzTraP2 interpolated the bands from 60 k-points that symmetry leaves distinct, and misses further points near the edges by about 2 meV. As a check, the sums were repeated with those further points in the interpolation, with other random shifts. That changes the given tables of Seebeck coefficients and conductivities by 4% or less, with a coefficient's size taken as at least 86 μV/K and at most 500.", "The values without an axis are for grains of all orientations side by side. It can conduct under 5% as well along b and along c as it does at best, so the coefficient there is of little use.", "The highest power factor is sought among the dopings of 10¹⁷ to 10²¹ per cm³ that give the coefficient the carriers' own sign, and leave the Fermi level within 0.5 eV of the gap. At 900 K it is still rising at one of those limits."]}, "run_times": {"this_property": ["r²SCAN+SOC single point with band energies, 4 runs (32 atoms, 32 k-points): from 26 s (bands at 6 k-points) to 91 s (bands at 65 k-points) on 16 vCPUs (AMD EPYC), summing to 3.2 min.", "Gaussian-process model of a hybrid's correction to the bands, 4 runs: 1 to 2 s each on 4 vCPUs (AMD EPYC), summing to 6 s.", "HSE06+SOC single point with band energies, 6 runs (32 atoms, 16 k-points, light settings): from 85 s (bands at 6 k-points) to 2.5 min (bands at 9 k-points) on 32 vCPUs, summing to 13 min.", "HSE06+SOC single point with band energies, 2 runs (32 atoms, 16 k-points, bands at 50 k-points, light settings): 15 to 34 min each on 32 vCPUs (Intel Xeon).", "BoltzTraP2, band interpolation and Boltzmann transport, 2 runs (32 atoms, 34 bands): 46 s (100 irreducible k-points) and 52 s (60 irreducible k-points) on 4 vCPUs (AMD EPYC).", "BoltzTraP2, band interpolation and search for valleys (32 atoms, 34 bands, 60 irreducible k-points): 4 s on 4 vCPUs (AMD EPYC).", "Together these used 34 vCPU-hours."]}}